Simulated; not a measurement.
{"formula": "MgPd14Al", "space_group": "P4/mmm", "property": "optical response and colour of a metal", "method": {"name": "r²SCAN", "program": "dft", "known_error": "In our tests on 21 metals, its reflectance near 633 nm missed the measured one by 4 percentage points in the median, but by 19 to 28 in copper, TiN and AuAl₂, and in an earlier test by 38 in VN."}, "notes": ["The spectrum is that of independent particles, without local fields or spin–orbit coupling. The free electrons' damping isn't calculated, but taken as 0.1 eV. The transitions between bands are smeared by 0.1 eV, and their lifetimes, which would smooth peaks and dips, are left out.", "A reflectance is a flat surface's at normal incidence, and the colour is that of its mirror reflection in daylight. They and ε are means over polarisations. The film is free-standing and has that mean ε, and the sunlight is AM1.5G. The sphere is far smaller than the wavelength, and a value for a range is a mean over photon energy.", "The lowest plasmon is taken as the first energy at which ε₁ rises through zero with an ε₂ under 2, or under 5 if that zero is sharp."], "values": {"unscreened_plasma_energy_of_free_electrons_eV": 4.81, "least_unscreened_plasma_energy_over_polarisations_eV": 4.31, "polarisation_of_plasmon_and_onset": "across c", "lowest_plasmon_eV": null, "interband_onset_eV": null, "reflectance_percent": {"450 nm": 61, "550 nm": 66, "633 nm": 69, "650 nm": 69}, "permittivity_at_633_nm": {"ε1": -13, "ε2": 19}, "interband_ε2": {"0.5 eV": 90, "0.75 eV": 67, "1 eV": 51, "1.25 eV": 34, "1.5 eV": 27, "2 eV": 18, "3 eV": 10, "5 eV": 5.3}, "plasmonic_quality_−ε1/ε2_at_633_nm": 0.69, "colour_CIELAB": {"L*": 85, "a*": 1, "b*": 4, "C*": 4}, "sunlight_absorbed_by_an_opaque_piece_percent": 29, "daylight_through_a_10_nm_film_percent": 24, "width_of_hyperbolic_range_eV": 0.0, "absorption_of_a_small_sphere_in_water_um2_per_um3": {"400 to 700 nm": 17, "700 to 1350 nm": 3.5}, "mean_interband_ε2_from_800_to_2500_nm": 51}, "structure": {"cell": {"a": 5.529, "c": 7.772}, "sites": [["Mg", "1a", 0, 0, 0], ["Pd", "1b", 0, 0, 0.5], ["Pd", "1d", 0.5, 0.5, 0.5], ["Pd", "2e", 0, 0.5, 0.5], ["Pd", "2f", 0, 0.5, 0], ["Pd", "8r", 0.2523, 0.2523, 0.2448], ["Al", "1c", 0.5, 0.5, 0]], "relaxed_in": "r²SCAN", "starting_structure": "a calculated one from the Alexandria database"}, "ground_state": {"method": "r²SCAN", "program": "dft", "energy_above_hull_meV_per_atom": 16, "magnetic_order": "none"}, "notes_on_the_results": {"notes": ["The free electrons' plasma energy is 4.81 eV (5.0 across c and 4.3 along c). The plasmon is given for light polarised across c, where the crystal conducts best. That polarisation's ε₁ first rises through zero at 7.13 eV, but with an ε₂ of 2.4 that is too damped to count as a plasmon. With such a loss a zero counts only if its width is under a fifth of its energy, and this one's width is 4.50 eV. That polarisation has no plasmon up to 24 eV.", "For light polarised across c, the ε₂ of the transitions between bands is already over 1 at 0.3 eV, the lowest energy that is looked at, so no onset is given.", "The absorption of a small sphere of it in water has no strong, clear peak between 0.5 and 5 eV, but rises to 94 μm² per μm³ by 5 eV. The sphere's plasmon needs ε₁ near −3.5 and a small ε₂.", "From 7.13 eV to 7.29 eV, ε₁ is negative for one polarisation and positive for another. But to count as hyperbolic it has to be larger in size than ε₂ in both, and no such range is 0.05 eV wide. Within that stretch it comes nearest at 7.23 eV, where ε is 0.09 + 2.4i across c and −0.10 + 2.2i along c."]}, "run_times": {"this_property": ["r²SCAN single point with independent-particle optics (16 atoms, 256 k-points, 278 bands, k·p interpolation between the k-points): 2.6 min on 4 vCPUs (AMD EPYC)."]}}